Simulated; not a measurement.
{"material": "amorphous SiO₂/largely crystalline HfO₂ with an oxide layer of 75% Po and 25% Lu", "family": "dipole layers between amorphous silica and largely crystalline hafnia", "design": {"dopant": "Lu", "codopant": "Po", "share": 75}, "added_cations_1e14_per_cm2": {"Lu": 1.81, "Po": 5.44}, "method": "Learned potentials made this structure. NEP89 quenched the two films, and PET-MAD relaxed them, and then, with every mass set to 25 u, melted the middle of the stack at 5000 K, held it at 3200 K for 4.5 ps, cooled it to 1400 K in 9 ps and then to 100 K, and relaxed it. r²SCAN at 500 eV (PAW, Γ point, dipole correction) then relaxed it for up to 12 steps, towards 0.12 eV/Å. Atoms tagged 0 stayed where the potentials put them, and those tagged 2 moved as one body. The undoped stacks' and crystalline oxides' values were calculated beforehand in the DFT code, with the same PAW files. A threshold shift is the vacuum step of a blank, which is the same stack with a layer of HfO₂, less this stack's.", "check_against_measurements": "This method missed its check: for six elements, differences between mean shifts were 0.32 V off, where 0.25 was allowed and predicting no change gives 0.44. That supports a large change's direction, and not its size. The other quantities are unchecked. No measured shift was compared for Lu. No measured shift was compared for Po.", "limits": "There is no silicon channel, gate metal or fixed charge, and the layer was put at the interface by hand. The potentials have no explicit long-range electrostatics. PET-MAD's energies favour large dipoles more than r²SCAN's do, so it probably exaggerates differences between layers. The slab's free faces can set its gap. The melt's height is fixed by an assumed volume for each oxide, which the added thickness mostly repeats.", "note": "This is one small glass. Its step scatters from glass to glass by 0.6 to 1.2 V, depending on the layer, so only the mean of many is a prediction. A state's shares are as the DFT code divides it among the atoms, and another division would give other shares.", "zero_of_the_shifts": "The blank only adds HfO₂ to HfO₂, which should shift nothing, yet its vacuum step lies 0.26 ± 0.05 V from that of the stack with no layer, for an unknown cause. So the zero of these shifts is unsure by about that much, and those from the blank were mostly more negative than the measured ones.", "threshold_shift_of_all_cells_V": {"mean": -0.796, "standard_error": 0.071, "cells": 125, "mean_from_the_stack_with_no_layer": -0.527}, "r2SCAN": {"vacuum_step_hafnia_less_silica_eV": -0.294, "slab_gap_eV": 2.642, "highest_filled_state_shares": {"O": 0.96, "Si": 0.0, "Hf": 0.04, "Po": 0.0, "Lu": 0.0}, "lowest_empty_state_shares": {"O": 0.46, "Si": 0.02, "Hf": 0.02, "Po": 0.49, "Lu": 0.0}, "threshold_shift_V": -1.705, "largest_force_left_eV_per_angstrom": 0.265, "dopants": {"Lu": {"effective_coordination_number": 4.86, "oxygen_bond_angstrom": 2.19, "share_of_its_oxygens_on_Si": 0.18, "share_of_its_oxygens_on_Hf": 0.82}, "Po": {"effective_coordination_number": 4.16, "oxygen_bond_angstrom": 2.116, "share_of_its_oxygens_on_Si": 0.5, "share_of_its_oxygens_on_Hf": 0.46}}, "Si_O_Si_bridges": 40, "oxygens_on_one_Si": 16, "O_O_bonds": 0}, "HSE06_on_that_structure": {"vacuum_step_hafnia_less_silica_eV": -0.312, "slab_gap_eV": 3.565}, "structure_from_the_learned_potentials": {"cell_angstrom": [10.5, 10.5, 29.0], "elements": "O O O O Si O O Si O O O Si O O Si O O Si O O O O O O O O O O Si O Si O Si O O Si O Si O O O O Si O Si O O Si O O Si Si Si O O Si O O O O O Si Si O Si Si O Si Si Si O O O O O O O O O O O Hf Hf O Hf Hf O O O O O O O O O O O O O Hf O Hf O Hf O O O Hf O O O O Hf O O O O O Hf O Hf O Hf Hf Hf Hf Hf Hf Hf Hf O O O Hf Hf O O Hf O O O Hf O Hf O Po O Po O O Lu Po O O Po O Po O O O Po O Lu O O O O", "tags": "10111101010011110011001101001001100010001001010101010111000000010100100111211111222121211122212122222212121112221111221211211111212212222222111211111111111111111111111", "positions_angstrom": [[1.078, 1.808, 9.784], [8.316, 8.392, 5.236], [3.788, 3.618, 11.218], [7.639, 9.27, 12.257], [1.652, 2.009, 13.121], [9.264, 1.568, 11.206], [6.318, 6.711, 5.058], [4.358, 2.204, 11.658], [1.421, 1.264, 5.311], [6.056, 9.603, 10.105], [6.534, 1.057, 5.736], [5.37, 5.598, 5.749], [3.574, 9.782, 9.87], [4.32, 5.4, 9.531], [7.878, 5.928, 11.222], [0.792, 2.956, 12.05], [9.181, 1.003, 5.378], [1.27, 0.757, 8.608], [8.512, 0.837, 13.896], [6.81, 7.143, 10.999], [0.269, 9.429, 5.512], [5.67, 9.144, 5.544], [8.781, 6.146, 12.567], [3.061, 7.527, 8.639], [2.613, 5.385, 7.352], [7.125, 4.497, 11.353], [7.86, 4.992, 7.914], [8.038, 2.604, 7.094], [3.476, 5.142, 10.895], [3.978, 0.631, 5.512], [2.709, 4.539, 5.968], [8.957, 6.057, 9.962], [2.435, 8.69, 9.596], [3.137, 3.019, 6.265], [5.168, 0.045, 7.81], [8.206, 8.943, 8.136], [1.23, 9.68, 9.083], [0.126, 0.5, 5.895], [1.202, 4.577, 5.376], [2.591, 0.856, 7.681], [1.682, 6.778, 19.4], [9.595, 8.329, 7.558], [6.825, 8.054, 5.819], [3.967, 6.092, 12.116], [2.78, 1.459, 6.18], [4.867, 1.415, 10.315], [8.992, 4.563, 5.574], [3.281, 6.279, 13.581], [10.44, 6.802, 5.584], [5.549, 2.413, 12.787], [10.389, 5.257, 6.057], [7.718, 0.053, 15.17], [3.793, 6.082, 8.193], [10.437, 1.613, 18.03], [9.726, 3.687, 9.741], [7.172, 8.722, 10.819], [3.939, 5.173, 5.08], [8.042, 10.459, 7.571], [7.034, 8.044, 7.448], [0.086, 0.824, 7.507], [4.993, 6.322, 7.15], [9.786, 8.22, 5.942], [7.77, 4.099, 6.564], [8.394, 8.866, 9.734], [9.235, 4.966, 8.783], [4.918, 0.019, 9.446], [6.305, 4.276, 5.906], [5.329, 0.082, 6.187], [10.45, 2.58, 10.683], [7.97, 1.132, 6.459], [10.423, 5.112, 7.691], [1.912, 8.137, 11.034], [9.805, 5.665, 17.954], [9.815, 3.555, 20.291], [5.724, 7.112, 23.888], [9.854, 7.168, 20.347], [2.502, 2.15, 18.494], [0.33, 8.264, 13.407], [4.586, 0.109, 20.274], [9.005, 6.463, 15.507], [8.486, 1.86, 22.126], [1.766, 8.857, 23.515], [4.352, 0.109, 22.415], [4.632, 8.993, 18.215], [9.6, 3.61, 22.415], [3.394, 7.378, 18.487], [5.764, 5.355, 21.932], [9.708, 9.026, 18.247], [4.705, 3.221, 20.107], [7.203, 4.784, 17.334], [8.166, 7.106, 23.941], [2.914, 0.108, 23.939], [3.237, 5.359, 22.127], [2.096, 8.956, 18.194], [0.473, 7.11, 23.887], [3.304, 7.895, 13.92], [5.724, 3.608, 23.89], [0.516, 8.856, 21.93], [2.914, 3.608, 23.943], [1.766, 5.358, 23.515], [8.165, 0.108, 23.939], [7.018, 8.857, 23.516], [1.79, 2.659, 14.587], [1.766, 1.856, 23.515], [7.14, 7.509, 18.95], [0.514, 5.359, 21.928], [9.834, 0.241, 20.277], [0.595, 8.796, 19.673], [1.718, 3.917, 19.99], [3.237, 1.86, 22.126], [8.488, 8.858, 22.126], [8.486, 5.359, 22.125], [8.116, 2.985, 16.871], [1.511, 7.187, 16.049], [4.45, 3.48, 16.829], [6.641, 2.974, 15.446], [8.165, 3.61, 23.942], [5.764, 1.85, 21.933], [1.29, 2.305, 16.548], [0.514, 1.849, 21.931], [5.428, 5.074, 16.002], [2.776, 0.744, 16.454], [7.017, 1.856, 23.517], [5.876, 8.74, 19.801], [3.273, 0.124, 18.506], [0.207, 5.384, 19.823], [0.803, 2.005, 19.885], [8.814, 0.27, 18.539], [4.351, 3.609, 22.419], [5.973, 1.636, 19.719], [2.914, 7.108, 23.94], [5.765, 8.856, 21.932], [9.884, 3.359, 16.027], [9.602, 0.109, 22.413], [7.017, 5.358, 23.517], [3.237, 8.858, 22.125], [0.474, 3.61, 23.884], [4.352, 7.11, 22.416], [5.724, 0.109, 23.888], [0.473, 0.108, 23.887], [7.144, 10.354, 19.609], [8.032, 6.59, 17.498], [7.669, 2.226, 18.692], [9.602, 7.109, 22.413], [4.409, 7.31, 20.22], [1.7, 8.764, 14.863], [4.336, 6.101, 17.342], [0.673, 6.678, 11.795], [1.72, 4.144, 17.092], [8.253, 0.842, 16.526], [0.341, 5.416, 16.05], [7.612, 7.298, 14.284], [6.138, 0.142, 15.092], [3.117, 1.55, 12.501], [9.562, 10.378, 12.422], [3.961, 5.372, 14.676], [3.398, 4.056, 18.663], [0.842, 0.602, 13.341], [1.794, 0.156, 19.938], [6.596, 5.194, 14.12], [7.246, 3.482, 13.236], [1.671, 5.852, 13.438], [4.803, 1.522, 15.934], [8.365, 9.062, 15.235], [1.891, 5.376, 10.637], [5.081, 1.18, 17.991], [6.526, 6.975, 16.051]]}, "structure_after_r2SCAN": {"cell_angstrom": [10.5, 10.5, 29.0], "elements": "O O O O Si O O Si O O O Si O O Si O O Si O O O O O O O O O O Si O Si O Si O O Si O Si O O O O Si O Si O O Si O O Si Si Si O O Si O O O O O Si Si O Si Si O Si Si Si O O O O O O O O O O O Hf Hf O Hf Hf O O O O O O O O O O O O O Hf O Hf O Hf O O O Hf O O O O Hf O O O O O Hf O Hf O Hf Hf Hf Hf Hf Hf Hf Hf O O O Hf Hf O O Hf O O O Hf O Hf O Po O Po O O Lu Po O O Po O Po O O O Po O Lu O O O O", "tags": "10111101010011110011001101001001100010001001010101010111000000010100100111211111222121211122212122222212121112221111221211211111212212222222111211111111111111111111111", "positions_angstrom": [[1.151, 1.894, 9.702], [8.316, 8.392, 5.236], [3.83, 3.686, 11.308], [7.682, 9.266, 12.182], [1.648, 2.006, 12.946], [9.35, 1.394, 10.96], [6.318, 6.711, 5.058], [4.338, 2.208, 11.588], [1.421, 1.264, 5.311], [6.042, 9.61, 10.097], [6.534, 1.057, 5.736], [5.37, 5.598, 5.749], [3.573, 9.799, 9.866], [4.317, 5.37, 9.511], [7.888, 5.926, 11.152], [0.704, 2.953, 11.959], [9.181, 1.003, 5.378], [1.27, 0.757, 8.608], [8.421, 0.957, 13.556], [6.808, 7.139, 10.949], [0.269, 9.429, 5.512], [5.67, 9.144, 5.544], [8.843, 6.202, 12.45], [3.068, 7.531, 8.648], [2.613, 5.385, 7.352], [7.178, 4.49, 11.249], [7.86, 4.992, 7.914], [8.038, 2.604, 7.094], [3.464, 5.176, 10.882], [3.978, 0.631, 5.512], [2.709, 4.539, 5.968], [8.995, 6.091, 9.916], [2.438, 8.7, 9.599], [3.137, 3.019, 6.265], [5.168, 0.045, 7.81], [8.206, 8.943, 8.136], [1.223, 9.699, 9.109], [0.126, 0.5, 5.895], [1.202, 4.577, 5.376], [2.591, 0.856, 7.681], [1.553, 6.719, 18.991], [9.595, 8.329, 7.558], [6.825, 8.054, 5.819], [3.918, 6.248, 12.016], [2.78, 1.459, 6.18], [4.882, 1.468, 10.232], [8.992, 4.563, 5.574], [3.325, 6.407, 13.531], [10.44, 6.802, 5.584], [5.486, 2.342, 12.773], [10.389, 5.257, 6.057], [7.694, 0.086, 14.798], [3.793, 6.082, 8.193], [10.268, 1.542, 17.561], [9.679, 3.672, 9.705], [7.161, 8.717, 10.781], [3.939, 5.173, 5.08], [8.042, 10.459, 7.571], [7.034, 8.044, 7.448], [0.086, 0.824, 7.507], [4.993, 6.322, 7.15], [9.786, 8.22, 5.942], [7.77, 4.099, 6.564], [8.397, 8.869, 9.724], [9.235, 4.966, 8.783], [4.915, 0.034, 9.43], [6.305, 4.276, 5.906], [5.329, 0.082, 6.187], [10.438, 2.544, 10.57], [7.97, 1.132, 6.459], [10.423, 5.112, 7.691], [1.876, 8.15, 11.015], [9.889, 5.383, 17.496], [9.72, 3.353, 19.738], [5.553, 6.894, 23.364], [9.662, 6.917, 19.759], [2.383, 1.948, 17.96], [0.381, 8.218, 13.359], [4.428, -0.097, 19.756], [9.193, 6.582, 15.282], [8.315, 1.642, 21.602], [1.595, 8.639, 22.99], [4.182, -0.109, 21.891], [4.42, 8.796, 17.666], [9.429, 3.392, 21.891], [3.166, 7.228, 17.883], [5.594, 5.137, 21.408], [9.41, 8.686, 17.729], [4.614, 3.026, 19.608], [7.384, 4.738, 17.03], [7.995, 6.888, 23.417], [2.743, -0.11, 23.415], [3.066, 5.141, 21.603], [1.832, 8.887, 17.587], [0.302, 6.892, 23.362], [3.239, 8.024, 13.893], [5.553, 3.39, 23.366], [0.345, 8.638, 21.406], [2.743, 3.39, 23.418], [1.595, 5.14, 22.99], [7.994, -0.11, 23.415], [6.847, 8.639, 22.992], [1.984, 2.776, 14.302], [1.595, 1.638, 22.991], [6.999, 7.246, 18.717], [0.343, 5.141, 21.404], [9.707, -0.038, 19.732], [0.414, 8.587, 19.194], [1.686, 3.701, 19.538], [3.066, 1.641, 21.602], [8.317, 8.639, 21.602], [8.315, 5.141, 21.6], [8.275, 2.948, 16.662], [1.825, 6.901, 15.967], [4.528, 3.384, 16.414], [6.792, 2.87, 15.204], [7.994, 3.392, 23.418], [5.593, 1.632, 21.409], [1.232, 2.182, 16.125], [0.343, 1.631, 21.406], [5.62, 5.028, 15.844], [2.688, 0.532, 15.899], [6.846, 1.638, 22.993], [5.647, 8.489, 19.31], [3.147, -0.046, 18.034], [0.199, 5.146, 19.347], [0.722, 1.836, 19.402], [8.619, 0.052, 18.074], [4.18, 3.391, 21.895], [5.848, 1.42, 19.249], [2.743, 6.89, 23.416], [5.594, 8.638, 21.408], [9.924, 3.241, 15.502], [9.432, -0.109, 21.889], [6.846, 5.14, 22.993], [3.066, 8.64, 21.601], [0.303, 3.392, 23.36], [4.181, 6.892, 21.892], [5.553, -0.109, 23.364], [0.302, -0.11, 23.362], [6.953, 10.103, 19.04], [8.262, 6.646, 17.37], [7.578, 2.015, 18.339], [9.432, 6.891, 21.889], [4.159, 7.14, 19.683], [1.623, 8.665, 14.973], [4.437, 5.884, 17.201], [0.69, 6.679, 11.776], [1.7, 4.008, 16.685], [8.219, 0.807, 16.154], [0.424, 5.26, 15.548], [7.707, 7.325, 14.162], [6.116, 0.022, 14.72], [3.038, 1.466, 12.243], [9.597, 10.35, 12.333], [4.178, 5.557, 14.528], [3.384, 3.889, 18.183], [0.772, 0.681, 13.354], [1.668, -0.038, 19.458], [6.744, 5.133, 13.972], [7.264, 3.391, 13.127], [1.726, 5.861, 13.412], [4.734, 1.434, 15.462], [8.519, 9.176, 14.781], [1.881, 5.354, 10.609], [4.937, 1.024, 17.51], [6.721, 7.006, 15.942]]}, "run_times": ["melt and quench of 2 cells with the learned potential PET-MAD, 64 runs (167 atoms): 2,198 to 5,566 s each on 4 vCPUs (AMD EPYC, Intel Xeon).", "r²SCAN relaxation, 126 runs (167 atoms): 464 to 2,508 s each on 16 vCPUs (AMD EPYC, Intel Xeon).", "HSE06 single point, 4 runs (167 atoms): 649 to 1,400 s each on 16 vCPUs (AMD EPYC, Intel Xeon)."]}